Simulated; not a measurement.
{"property": "how strain changes a hop's barrier", "host": "zinc-blende GaSb", "formula": "GaSb", "defect": "an interstitial Au", "symbol": "Au_i", "method": "Plane-wave PAW DFT, in a supercell of 256 sites with one k-point away from Γ, Gaussian smearing of 0.01 eV and no symmetry, at 0 K and without vibrations, dispersion or spin–orbit coupling. The starts are the lowest form and the highest saddle of the lowest path for long-range travel that a search with elastic bands had found in r²SCAN, without strain and with an older build. r²SCAN relaxed the atoms to 0.005 eV/Å without strain, and to 0.01 at each strain of the series. The saddle, to twice those forces, came from a minimum-mode search that tested its curvature and order once but not its ends, and was mostly followed by relaxations across that mode and our own Newton steps along it. HSE06 and PBEsol each moved the atoms again, without strain. Each method has its own lattice and elastic constants, and its cutoff's middle is 450 eV in r²SCAN, 390 eV in HSE06 and 390 eV in PBEsol. Each relaxed cell was searched for lower electronic states. A strained one starts from the unstrained structure and magnetic order, so another form may come lower under strain. Dipoles come from the stress less the perfect supercell's, averaged over the defect's own symmetry. Charged formation energies have Kumagai and Oba's correction, with r²SCAN's static permittivity and its slope in the strain. Their dipoles take the band edge's own slope, in place of the program's estimated offset. A barrier is a plain difference of energies.", "known_error": "This kind missed its check against measurements. The main methods missed five measured migration volumes, all small, by 93% of their mean size on average. Only one was in a host with a gap, germanium, where r²SCAN has the right sign but over twice the size. No saddle's anisotropy was checked. A migration volume can depend on the supercell's size, mostly in oxides and Ge. In r²SCAN a larger supercell changed 13 of 77 migration volumes by over 10% and 0.5 Å³, with a median of 19% among those. Ten of them were among the 32 in oxides, and two among the five in Ge.", "definitions": "Strain and stress are positive in tension. The conventional cell's a lies along x and its b in the plane of x and y, and tensors are listed as xx, yy, zz, yz, xz and xy. The elastic dipole is minus the formation energy's slope in the strain, with the atoms' chemical potentials fixed. The relaxation volume is that energy's slope in the pressure, where 1 Å³ is 6.24 meV/GPa. It's the crystal's change of volume at a fixed number of sites. An atom's listed neighbours are only its nearest, and may leave out bonds that are over about a tenth longer. A charged defect's values depend on where its electrons go, and have the Fermi level tied to the valence band's top unless they name the conduction band. Where a strain splits either edge, dipoles and slopes take its mean. The barrier is the saddle's energy over the lowest form's, which needn't lie beside it, and leaves out the defect's formation. The migration dipole is the saddle's less the mean over the lowest form's orientations, and a positive migration volume means that pressure raises the barrier. Under biaxial strain the crystal is a film on the named plane with a free face, and under uniaxial stress a bar along the named direction with free sides, both by linear elasticity. Slopes are for the printed orientation under each equivalent plane or direction. The series takes at each sign the one that lowers the energy most, as if the defect could turn, and does so for the form and the saddle separately, so it gives the easiest copy of this hop, which needn't be enough for long-range travel. The barrier's slopes hold only while a strain splits the lowest form's orientations by less than kT.", "notes": ["Another saddle on the path lay within 0.15 eV of this one, and could become the highest under strain.", "This charge needn't be the stable one at a given Fermi level."], "host_crystal": {"space_group": "F-43m", "a_b_c_Å": {"r²SCAN": [6.132, 6.132, 6.132], "HSE06": [6.141, 6.141, 6.141], "PBEsol": [6.111, 6.111, 6.111]}, "volume_per_atom_Å3": {"r²SCAN": 28.82, "HSE06": 28.94, "PBEsol": 28.53}, "bulk_modulus_GPa": {"r²SCAN": 54, "HSE06": 54, "PBEsol": 48}, "elastic_constants_in_r²SCAN_GPa": {"C11": 87, "C12": 37, "C44": 44}, "band_gap_eV": {"r²SCAN": 0.42, "HSE06": 0.73}, "gap_under_pressure_meV_per_GPa": {"r²SCAN": 141.1, "HSE06": 153.1}}, "lowest_form": {"charge": 1, "net_spin_μB": 0, "structure_in_r²SCAN": {"point_group_within_0.04_Å": "3m", "in_words": "One Au lies between the sites, with 3 Ga at 2.64 Å and 3 Sb at 2.74 to 2.75 Å.", "nearest_atoms_Å": ["Au 0.00 0.00 0.00", "Ga -2.34 -0.85 -0.85", "Ga 0.86 2.35 -0.85", "Ga 0.86 -0.85 2.35", "Sb -0.77 0.77 -2.52", "Sb -0.77 -2.52 0.77", "Sb 2.52 0.77 0.77"]}, "Bader_charges_and_volumes_in_r²SCAN": "Au -0.48 e and 24.7 Å³; the perfect host's Ga +0.38 e and 20.9 Å³; the perfect host's Sb -0.38 e and 36.8 Å³", "elastic_dipole_eV": {"r²SCAN": [7.2, 7.2, 7.2, -0.1, 0.1, 0.1], "HSE06": [7.1, 7.1, 7.1, -0.1, 0.1, 0.1]}, "relaxation_volume_Å3": {"r²SCAN": 21.7, "HSE06": 21.1}, "relaxation_volume_with_the_Fermi_level_at_the_conduction_band_Å3": {"r²SCAN": 44.3, "HSE06": 45.7}}, "saddle": {"charge": 1, "net_spin_μB": 0, "structure_in_r²SCAN": {"point_group_within_0.04_Å": "mm2", "in_words": "One Au lies between the sites, with 1 Ga at 2.64 Å, 2 Sb at 2.70 Å, 2 Sb at 2.94 Å and 4 Ga at 3.14 Å.", "nearest_atoms_Å": ["Au 0.00 0.00 0.00", "Ga 0.00 0.00 -2.64", "Sb 1.72 -1.72 -1.17", "Sb -1.72 1.72 -1.17", "Sb -1.54 -1.54 1.98", "Sb 1.54 1.54 1.98", "Ga 0.05 -3.11 0.43", "Ga 3.11 -0.05 0.43", "Ga -0.05 3.11 0.43", "Ga -3.11 0.05 0.43"]}, "Bader_charges_and_volumes_in_r²SCAN": "Au -0.40 e and 24.4 Å³", "elastic_dipole_eV": {"r²SCAN": [6.7, 6.7, 6.6, 0.0, 0.0, -2.0], "HSE06": [6.3, 6.3, 6.1, 0.0, 0.0, -1.5]}, "relaxation_volume_Å3": {"r²SCAN": 19.9, "HSE06": 18.6}, "relaxation_volume_with_the_Fermi_level_at_the_conduction_band_Å3": {"r²SCAN": 42.6, "HSE06": 43.1}}, "hop": {"largest_moves_between_its_ends": "Au by (-1.6, -1.6, 0.0) Å", "barrier_eV": {"r²SCAN": 0.4, "HSE06": 0.33, "PBEsol": 0.28}, "migration_dipole_eV": {"r²SCAN": [-0.5, -0.5, -0.7, 0.0, 0.0, -2.0], "HSE06": [-0.8, -0.8, -0.9, 0.0, 0.0, -1.5], "PBEsol": [-0.9, -0.9, -0.9, 0.0, 0.0, -1.5]}, "migration_volume_Å3": {"r²SCAN": -1.7, "HSE06": -2.5, "PBEsol": -3.0}, "slopes_of_the_barrier": {"meV_per_%_of_biaxial_strain": {"(0 0 1)": {"r²SCAN": 5, "HSE06": 8, "PBEsol": 10}, "(0 1 0), (1 0 0)": {"r²SCAN": 8, "HSE06": 11, "PBEsol": 10}}, "meV_per_%_of_strain_under_uniaxial_stress": {"[1 1 0]": {"r²SCAN": 23, "HSE06": 19, "PBEsol": 20}, "[1 -1 0]": {"r²SCAN": -19, "HSE06": -11, "PBEsol": -11}, "[1 0 -1], [0 1 1], [0 1 -1], [1 0 1]": {"r²SCAN": 4, "HSE06": 5, "PBEsol": 5}}}, "classical_rates_with_an_assumed_prefactor_of_1e13_per_s": {"at_400_°C": {"log10_of_hops_per_s": {"r²SCAN": 10.0, "HSE06": 10.6, "PBEsol": 10.9}, "factor_at_1_GPa_of_pressure": {"r²SCAN": 1.2, "HSE06": 1.3, "PBEsol": 1.4}, "range_of_the_methods_in_decades": 0.8}}}, "agreement_of_the_methods": "Each of the defect's volumes and slopes has 2 to 3 methods. Of the 9 that aren't close to zero, they agree on every sign, and their range is a median 19% of the largest size.", "series_in_r²SCAN": {"hydrostatic_pressure": {"volume_change_%": [-1.5, 0.0, 1.5], "pressure_GPa": [0.83, 0.0, -0.77], "lowest_form": {"mean_distance_from_Au_to_its_3_nearest_Ga_Å": [2.628, 2.638, 2.649]}, "saddle": {"mean_distance_from_Au_to_its_1_nearest_Ga_Å": [2.658, 2.64, 2.613]}, "barrier_eV": [0.386, 0.396, 0.403]}, "biaxial_strain_on_(0 0 1)_unless_another_is_named": {"strain_%": [-2.0, -1.0, 0.0, 1.0, 2.0], "stress_GPa": [-1.99, -0.96, 0.0, 0.89, 1.71], "volume_change_per_unit_strain": 1.15, "lowest_form": {"mean_distance_from_Au_to_its_3_nearest_Ga_Å": [2.623, 2.631, 2.638, 2.646, 2.654]}, "saddle": {"plane": ["(0 1 0)", "(0 1 0)", null, "(0 0 1)", "(0 0 1)"], "mean_distance_from_Au_to_its_1_nearest_Ga_Å": [2.663, 2.651, 2.64, 2.619, 2.598]}, "barrier_eV": [0.366, 0.384, 0.396, 0.398, 0.395]}, "uniaxial_stress_along_[1 1 0]_unless_another_is_named": {"strain_%": [-1.0, 0.0, 1.0], "stress_GPa": [-0.92, 0.0, 0.87], "volume_change_per_unit_strain": 0.56, "lowest_form": {"direction": ["[1 -1 0]", null, "[1 1 0]"], "mean_distance_from_Au_to_its_3_nearest_Ga_Å": [2.638, 2.638, 2.645]}, "saddle": {"direction": ["[1 1 0]", null, "[1 -1 0]"], "mean_distance_from_Au_to_its_1_nearest_Ga_Å": [2.625, 2.64, 2.603]}, "barrier_eV": [0.373, 0.396, 0.376]}}, "run_times": ["r²SCAN relaxation and search for lower states of the perfect supercell, in the DFT code (256 atoms): 336 s on 32 vCPUs (Intel Xeon).", "r²SCAN relaxation and search for lower states, in the DFT code (257 atoms): 946 s on 32 vCPUs (AMD EPYC 9755).", "r²SCAN relaxations and searches for lower states under strain of the perfect supercell, in the DFT code, 5 runs (256 atoms): 1,083 to 1,959 s each on 32 vCPUs (AMD EPYC 9755).", "r²SCAN relaxations and searches for lower states under strain, in the DFT code (257 atoms): 6,611 s on 32 vCPUs (Intel Xeon 6975P-C).", "r²SCAN saddle search and search for lower states, in the DFT code (257 atoms): 3,763 s on 32 vCPUs (AMD EPYC 9755).", "r²SCAN saddle searches and searches for lower states under strain, in the DFT code (257 atoms): 6,763 s on 32 vCPUs (AMD EPYC 9755).", "HSE06 relaxation and search for lower states of the perfect supercell, in the DFT code (256 atoms): 101 s on one H100.", "HSE06 relaxation and search for lower states, in the DFT code (257 atoms): 121 s on one H100.", "HSE06 saddle search and search for lower states, in the DFT code (257 atoms): 145 s on one H100.", "PBEsol relaxation and search for lower states of the perfect supercell, in the DFT code (256 atoms): 371 s on 32 vCPUs (AMD EPYC 9755).", "PBEsol relaxation and search for lower states, in the DFT code (257 atoms): 523 s on 32 vCPUs (AMD EPYC 9755).", "PBEsol saddle search and search for lower states, in the DFT code (257 atoms): 1,145 s on 32 vCPUs (Intel Xeon Platinum 8259CL)."]}